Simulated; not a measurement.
{"material": "A free film of wurtzite (P6₃mc) ZnO with (11-20) faces, 10 layers of cations thick, at its crystal's own lattice, with 1 × (O replaced by NH) on each face of the cell", "series": ["A free film of wurtzite (P6₃mc) ZnO with (11-20) faces, 10 layers of cations thick, at its crystal's own lattice, with both faces ended alike. What changes is the ending."], "method": "Plane-wave PAW DFT in VASP 6.6.1, with static nuclei and a 600 eV cutoff, on a neutral periodic film of Zn20O18N2H2 with 14 Å of vacuum and a dipole correction. It was cut from the crystal's r²SCAN+rVV10 structure (indexed on a cell of 3.231, 3.231 and 5.200 Å at 90.0°, 90.0° and 120.0°), with a face of 5.200 × 5.596 Å at 90.0°. Energies are on a 2×3 k-mesh that is shifted off Γ. Levels are on a 4×4 one with Γ, which can miss a band's edge, and so are HSE06's energies, as differences from r²SCAN+rVV10's. One-shot HSE06 is HSE06's energy and levels on r²SCAN+rVV10's orbitals, without self-consistency. There is no vibrational energy, substrate or electrode. The learned potential PET-MAD, with an electrostatic term of ours, relaxed 572 arrangements of a face on 2 cuts of the crystal, with the inside held, and then 33 whole films. With its steps, r²SCAN+rVV10 relaxed 1 structure. No larger cell was searched, and no other phase unless the film fell into it. Every atom was free, with no symmetry. The other functionals' values are single points on that structure and on its crystal's. By our own marks, a film keeps its phase if at most a twentieth of its middle layers' bonds break, as few are new, and as vectors they lie within 0.28 Å of the crystal's on average. A bond that moves by over 1.2 Å counts as broken.", "known_errors": ["We have no measured energy for this sort of ending.", "The crystals' ionisation energies in HSE06, one-shot or self-consistent, against 9 from photoemission on oxides and GaN: 7% off on average (our mark is 10%), and 3 are too large in size; the changes between them are 71% off (mark 50%), and 24 of 27 go the right way. This missed our marks.", "A search with twice the effort, from another seed, found a lower form, by over 0.02 J/m², in 3 of 34 films with an ending or moved ions that keep their phase. The largest gain was 0.09 J/m², or 8% of their mean surface energy.", "The records give the forms so found, but a film with no such start may have missed as much.", "With hydrogen on the faces, the levels depend on which of several nearly tied arrangements is lowest. In 33 of our first 94 watered films with several forms, those within 0.1 eV of each other differed by over 0.5 eV in the vacuum's step, and by up to 1.9 eV, or 30% of an ionisation energy.", "In PBEsol, Quantum ESPRESSO's energies for each area differ from VASP's by 1.1% on average, in 82 of our bare films.", "On average over the 27 of our bare ZnO films that had both, one-shot HSE06 differs from self-consistent HSE06 by 0.4% in the energy for each area, +0.32 eV (+5.0%) in the ionisation energy and +0.09 eV (+3.4%) in the gap."], "thickness_at_the_crystal's_density_nm": 1.62, "r²SCAN+rVV10_phase": "Of the 48 bonds that its middle has as cut, it has broken 0, and it has made 0 new. As vectors they lie 0.03 Å from the crystal's. The coordination there is 4.0. So it keeps its phase.", "energies": {"about": "The film's energy over that of its crystal and the gases, for the area of its two faces, so it's their mean. The cell takes up 2 NH3 and gives off 2 H2O, as free molecules at 0 K.", "surface_energy_J_per_m2": {"r²SCAN+rVV10": 1.538, "r²SCAN": 1.373, "PBEsol": 1.175, "LDA": 1.32, "one-shot HSE06": 1.225, "spread_as_percent_of_the_main_value": 24}, "the_compound's_usual_phase": "wurtzite (P6₃mc)", "the_film's_energy_over_that_phase's_crystal_and_the_gases_meV_per_cation": {"r²SCAN+rVV10": 279.4, "r²SCAN": 249.3, "PBEsol": 213.3, "LDA": 239.8, "one-shot HSE06": 222.5}, "coverage": "3.44 × (O replaced by NH) per nm²", "energy_of_the_change_from_the_bare_film_eV": {"for": "each (O replaced by NH)", "r²SCAN+rVV10": 0.343, "r²SCAN": 0.377, "PBEsol": 0.232, "LDA": 0.184, "one-shot HSE06": 0.337, "methods_agree_on_the_sign": "yes"}}, "r²SCAN+rVV10_stress": {"about": "The film's stress beyond its crystal's, as the mean of its two faces. It's positive where a face would shrink, and x is along the cell's first axis.", "surface_stress_N_per_m": {"xx": -1.18, "yy": -0.23, "xy": 0.0}}, "r²SCAN+rVV10_polarisation": {"cations'_mean_shift_against_the_anions_along_x_y_and_the_normal_A": {"in_the_crystal": [0.624, 0.0, 0.0], "in_the_film's_middle": [0.623, 0.0, 0.001]}, "about_that_shift": "The film's is the crystal's, plus the mean change in each middle cation's offset from the centre of the 5 anions that are its nearest in the unstrained crystal.", "that_shift_in_the_middle_along_the_crystal's_as_percent_of_it": 100}, "levels_eV": {"the_top's_vacuum_over_the_bottom's": {"r²SCAN+rVV10": -0.01, "r²SCAN": -0.01, "PBEsol": -0.01, "LDA": -0.01}, "about_the_edges": "Against the vacuum beside each face. The film's own edges are its last filled and first empty levels, wherever in the film they lie. The crystal's edges are those of the bulk, placed by the mean potential at the middle layers' cations, so they leave out surface states and confinement.", "the_film's_own_edges": {"r²SCAN+rVV10": {"top": {"ionisation_energy": 5.3, "electron_affinity": 3.93}, "bottom": {"ionisation_energy": 5.31, "electron_affinity": 3.94}, "gap": 1.37}, "one-shot HSE06": {"top": {"ionisation_energy": 6.28, "electron_affinity": 3.64}, "bottom": {"ionisation_energy": 6.3, "electron_affinity": 3.65}, "gap": 2.64}}, "the_crystal's_edges": {"r²SCAN+rVV10": {"top": {"ionisation_energy": 5.4, "electron_affinity": 4.22}, "bottom": {"ionisation_energy": 5.41, "electron_affinity": 4.23}, "gap": 1.19}, "one-shot HSE06": {"top": {"ionisation_energy": 6.46, "electron_affinity": 3.88}, "bottom": {"ionisation_energy": 6.48, "electron_affinity": 3.9}, "gap": 2.58}}, "change_in_the_crystal's_ionisation_energy_from_the_bare_film_as_the_faces'_mean": {"r²SCAN+rVV10": -0.84, "one-shot HSE06": -0.84, "methods_agree_on_the_sign": "yes"}}, "r²SCAN+rVV10_structure": {"about": "Coordinations are Hoppe's effective ones, with their weighted bond lengths. An anion's charge is Bader's, with its hydrogens'. A face's anions are those down to 1.2 Å under its outer layer of cations.", "space_group_within_0.05_A": "P2_1", "its_cut_leaves_two_like_faces": true, "the_crystal": {"coordination": 4.0, "bond_A": 1.969, "bader_charge_e": 1.27, "anions": ["2 O on 4 cations at 1.97 Å, -1.27 e"]}, "layers_of_cations_from_the_top": {"coordination": [2.9, 4.0, 4.0, 4.0, 4.0, 4.0, 4.0, 4.0, 4.0, 2.9], "bond_A": [1.905, 1.974, 1.97, 1.97, 1.969, 1.969, 1.97, 1.971, 1.974, 1.905], "bader_charge_e": [1.15, 1.24, 1.26, 1.27, 1.27, 1.27, 1.27, 1.26, 1.24, 1.15]}, "spacings_between_them_A": [1.34, 1.703, 1.573, 1.638, 1.596, 1.638, 1.574, 1.703, 1.339], "their_changes_from_the_crystal's_percent": [-17.0, 5.4, -2.6, 1.4, -1.2, 1.4, -2.6, 5.4, -17.1], "each_face's_anions_and_any_foreign_ones_inside": {"top": ["1 NH on 3 cations at 1.93 Å, -1.01 e", "1 O on 3 cations at 1.90 Å, -1.23 e"], "bottom": ["1 NH on 3 cations at 1.93 Å, -1.01 e", "1 O on 3 cations at 1.90 Å, -1.23 e"]}, "cell_A": [[5.2, 0.0, 0.0], [0.0, 5.596, 0.0], [0.0, 0.0, 30.5]], "fractional_positions": {"H": "0.4263 0.7408 0.7702; 0.9286 0.7594 0.2298", "N": "0.3721 0.8198 0.7417; 0.8746 0.6804 0.2583", "O": "0.8732 0.1804 0.7383; 0.3773 0.3238 0.6850; 0.8757 0.6738 0.6849; 0.3792 0.8274 0.6338; 0.8796 0.1705 0.6326; 0.3784 0.3315 0.5793; 0.8782 0.6681 0.5790; 0.3792 0.8317 0.5270; 0.8791 0.1675 0.5265; 0.3797 0.3325 0.4735; 0.8798 0.6683 0.4730; 0.3799 0.8319 0.4210; 0.8802 0.1686 0.4207; 0.3821 0.3296 0.3675; 0.8816 0.6727 0.3662; 0.3779 0.8264 0.3151; 0.8798 0.1766 0.3150; 0.3760 0.3198 0.2617", "Zn": "0.0171 0.8738 0.7315; 0.5208 0.1256 0.7310; 0.4955 0.6572 0.6882; 0.9976 0.3432 0.6864; 0.9988 0.8367 0.6315; 0.4999 0.1615 0.6315; 0.4980 0.6651 0.5803; 0.9984 0.3348 0.5795; 0.4992 0.1650 0.5264; 0.9992 0.8343 0.5260; 0.4998 0.6656 0.4740; 0.9999 0.3350 0.4737; 0.5002 0.1652 0.4206; 0.9998 0.8350 0.4197; 0.0025 0.3386 0.3686; 0.5013 0.6633 0.3685; 0.5001 0.1569 0.3136; 0.9976 0.8431 0.3118; 0.0238 0.3748 0.2690; 0.5198 0.6265 0.2686"}}, "run_times": ["a crystal's r²SCAN+rVV10 relaxation in VASP, with steps from PET-MAD (4 atoms): 283 s on 8 vCPUs (AMD EPYC).", "a search of the faces with the learned potential PET-MAD, 6 runs (40 to 42 atoms): 81 to 261 s each on 16 vCPUs (AMD EPYC, Intel Xeon).", "a film's r²SCAN+rVV10 relaxation in VASP, with steps from PET-MAD, 2 runs (40 to 42 atoms): 885 to 1,732 s each on 16 vCPUs (AMD EPYC).", "relaxations with the learned potential PET-MAD, 2 runs (42 atoms): 21 to 34 s each on 8 vCPUs (AMD EPYC).", "a film's single points in VASP, in r²SCAN+rVV10, r²SCAN, PBEsol and the LDA, with Bader's charges by critic2, 2 runs (40 to 42 atoms): 843 to 1,336 s each on 16 vCPUs (AMD EPYC, Intel Xeon).", "a film's one-shot HSE06 single point in VASP, after one in r²SCAN+rVV10 (42 atoms): 1,203 s on 32 vCPUs (AMD EPYC).", "a crystal's single points in VASP, in r²SCAN+rVV10, r²SCAN, PBEsol and the LDA, with Bader's charges by critic2, 2 runs (4 atoms): 226 to 258 s each on 8 vCPUs (AMD EPYC, Intel Xeon).", "a crystal's one-shot HSE06 single point in VASP, after one in r²SCAN+rVV10, 2 runs (4 atoms): 329 to 370 s each on 8 vCPUs (AMD EPYC, Intel Xeon).", "a film's one-shot HSE06 single point in VASP, after one in r²SCAN+rVV10 (40 atoms): 1,879 s on 16 vCPUs (AMD EPYC).", "a molecule's r²SCAN+rVV10 relaxation in VASP, and its single points in the other functionals, 2 runs (3 to 4 atoms): 344 to 457 s each on 16 vCPUs (AMD EPYC, Intel Xeon)."]}